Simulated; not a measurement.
{"series": "Core levels of the products of the adsorption of the compounds SiX4 on bare cubic TaN(100), distorted", "what_changes": "the ligands", "about": "These values are gathered from the members' own records, and the series may have further members that aren't given here. A pair of members is compared in the methods that have both. The methods disagree on it if two put it in opposite orders, each by more than any stated margin, and it's otherwise too close to tell if one is within that margin. Signs are counted likewise. A percentage is null where the mean size is within the margin. Agreement between methods doesn't show that they're right.", "quantities": [{"quantity": "Si 2p3/2 binding energy from the Fermi level, in eV", "methods_and_checks": ["Plane-wave PAW DFT in VASP 6.6.1, as the difference of total energies with and without a core hole, corrected on a surface for the hole's periodic images. Each functional takes the same structure, which r²SCAN+rVV10 in our DFT code relaxed, mostly from a learned potential's proposal. Each element's binding energies are tied to one measured line, so the functionals' agreement on their size shows little, and it's their changes between members that test them. The runs have a frozen core, and on our test molecules r²SCAN's 2p shifts of Al, Si, P and S were on average 6 to 7% larger than all-electron PySCF's, by up to 0.6 eV, and some metals' were off by as large a share or more. A small shift whose initial- and final-state parts nearly cancel can be off by a larger one. A member with unlike atoms of an element gives the sort that its note names. Unless the quantity names an element, that atom can be of another element from one member to the next, as the one that binds comes first. Outside metals each face has its own zero, its vacuum level, so a change of binding energy between faces includes that of their potentials, and spectra wouldn't show it as it stands. Members can differ in their site and coverage, and their own records have the known errors."], "members": [{"member": "SiH4", "note": "2p3/2 of Si in SiH2, bonded to 2 H, and to N of the surface; its own record has a doubt; its sort is unchecked against measurements. Here the slab is probably too thin or too distorted, so Ta's lines may be off by 0.8 eV, which can be most of a shift, and others are less sure.", "r²SCAN": 100.82, "RPBE": 100.8, "PBEsol": 100.84}, {"member": "SiCl4", "note": "2p3/2 of Si, bonded to N of the surface; its own record has a doubt; its sort is unchecked against measurements. Here the slab is probably too thin or too distorted, so Ta's lines may be off by 0.8 eV, which can be most of a shift, and others are less sure.", "r²SCAN": 101.26, "RPBE": 101.23, "PBEsol": 101.26}, {"member": "SiI4", "note": "2p3/2 of Si in I2Si, bonded to 2 I, and to Ta of the surface; its own record has a doubt; its sort is unchecked against measurements. Here the slab is probably too thin or too distorted, so Ta's lines may be off by 0.8 eV, which can be most of a shift, and others are less sure.", "r²SCAN": 99.62, "RPBE": 99.68, "PBEsol": 99.84}], "agreement": {"margin": 0.1, "all methods": {"on_each_member's_sign": {"agree": 3, "disagree": 0}, "on_each_pair's_order": {"agree": 3, "disagree": 0}}, "RPBE against r²SCAN": {"on_each_member's_sign": {"agree": 3, "disagree": 0}, "on_each_pair's_order": {"agree": 3, "disagree": 0}, "mean_difference": 0.00333, "mean_absolute_difference_as_percent_of_the_mean_size": 0.0, "mean_absolute_difference_in_changes_between_members_as_percent_of_their_mean_size": 5.5}, "PBEsol against r²SCAN": {"on_each_member's_sign": {"agree": 3, "disagree": 0}, "on_each_pair's_order": {"agree": 3, "disagree": 0}, "mean_difference": 0.08, "mean_absolute_difference_as_percent_of_the_mean_size": 0.1, "mean_absolute_difference_in_changes_between_members_as_percent_of_their_mean_size": 13.4}}}, {"quantity": "shift of the named atom's line from the free molecule's, in eV", "methods_and_checks": ["Plane-wave PAW DFT in VASP 6.6.1, as the difference of total energies with and without a core hole, corrected on a surface for the hole's periodic images. Each functional takes the same structure, which r²SCAN+rVV10 in our DFT code relaxed, mostly from a learned potential's proposal. Each element's binding energies are tied to one measured line, so the functionals' agreement on their size shows little, and it's their changes between members that test them. The runs have a frozen core, and on our test molecules r²SCAN's 2p shifts of Al, Si, P and S were on average 6 to 7% larger than all-electron PySCF's, by up to 0.6 eV, and some metals' were off by as large a share or more. A small shift whose initial- and final-state parts nearly cancel can be off by a larger one. A member with unlike atoms of an element gives the sort that its note names. Unless the quantity names an element, that atom can be of another element from one member to the next, as the one that binds comes first. Outside metals each face has its own zero, its vacuum level, so a change of binding energy between faces includes that of their potentials, and spectra wouldn't show it as it stands. Members can differ in their site and coverage, and their own records have the known errors."], "members": [{"member": "SiH4", "note": "2p3/2 of Si in SiH2, bonded to 2 H, and to N of the surface; counted from free SiH4's Si bonded to 4 H; its own record has a doubt; its sort is unchecked against measurements. Here the slab is probably too thin or too distorted, so Ta's lines may be off by 0.8 eV, which can be most of a shift, and others are less sure.", "r²SCAN": -3.0, "RPBE": -3.12, "PBEsol": -2.77}, {"member": "SiCl4", "note": "2p3/2 of Si, bonded to N of the surface; counted from free SiCl4's Si bonded to 4 Cl; its own record has a doubt; its sort is unchecked against measurements. Here the slab is probably too thin or too distorted, so Ta's lines may be off by 0.8 eV, which can be most of a shift, and others are less sure.", "r²SCAN": -5.66, "RPBE": -5.5, "PBEsol": -5.24}, {"member": "SiI4", "note": "2p3/2 of Si in I2Si, bonded to 2 I, and to Ta of the surface; counted from free SiI4's Si bonded to 4 I; its own record has a doubt; its sort is unchecked against measurements. Here the slab is probably too thin or too distorted, so Ta's lines may be off by 0.8 eV, which can be most of a shift, and others are less sure.", "r²SCAN": -5.89, "RPBE": -5.64, "PBEsol": -5.38}], "agreement": {"margin": 0.1, "all methods": {"on_each_member's_sign": {"agree": 3, "disagree": 0}, "on_each_pair's_order": {"agree": 3, "disagree": 0}}, "RPBE against r²SCAN": {"on_each_member's_sign": {"agree": 3, "disagree": 0}, "on_each_pair's_order": {"agree": 3, "disagree": 0}, "mean_difference": 0.0967, "mean_absolute_difference_as_percent_of_the_mean_size": 3.6, "mean_absolute_difference_in_changes_between_members_as_percent_of_their_mean_size": 12.8}, "PBEsol against r²SCAN": {"on_each_member's_sign": {"agree": 3, "disagree": 0}, "on_each_pair's_order": {"agree": 3, "disagree": 0}, "mean_difference": 0.387, "mean_absolute_difference_as_percent_of_the_mean_size": 8.0, "mean_absolute_difference_in_changes_between_members_as_percent_of_their_mean_size": 9.7}}}, {"quantity": "shift from the substrate's own line, of a surface atom that the species has changed, in eV", "methods_and_checks": ["Plane-wave PAW DFT in VASP 6.6.1, as the difference of total energies with and without a core hole, corrected on a surface for the hole's periodic images. Each functional takes the same structure, which r²SCAN+rVV10 in our DFT code relaxed, mostly from a learned potential's proposal. Each element's binding energies are tied to one measured line, so the functionals' agreement on their size shows little, and it's their changes between members that test them. The runs have a frozen core, and on our test molecules r²SCAN's 2p shifts of Al, Si, P and S were on average 6 to 7% larger than all-electron PySCF's, by up to 0.6 eV, and some metals' were off by as large a share or more. A small shift whose initial- and final-state parts nearly cancel can be off by a larger one. A member with unlike atoms of an element gives the sort that its note names. Unless the quantity names an element, that atom can be of another element from one member to the next, as the one that binds comes first. Outside metals each face has its own zero, its vacuum level, so a change of binding energy between faces includes that of their potentials, and spectra wouldn't show it as it stands. Members can differ in their site and coverage, and their own records have the known errors."], "members": [{"member": "SiH4", "note": "1s of surface N bonded to 5 Ta, and to Si of the species; its own record has a doubt; its sort is unchecked against measurements. Here the slab is probably too thin or too distorted, so Ta's lines may be off by 0.8 eV, which can be most of a shift, and others are less sure.", "r²SCAN": -0.49, "RPBE": -0.47, "PBEsol": -0.46}, {"member": "SiCl4", "note": "4f7/2 of surface Ta bonded to 5 N, and to Cl of the species; its own record has a doubt; its sort is unchecked against measurements. Here the slab is probably too thin or too distorted, so Ta's lines may be off by 0.8 eV, which can be most of a shift, and others are less sure.", "r²SCAN": -0.05, "RPBE": -0.11, "PBEsol": -0.12}, {"member": "SiI4", "note": "4f7/2 of surface Ta bonded to 5 N, and to Si of the species; its own record has a doubt; its sort is unchecked against measurements. Here the slab is probably too thin or too distorted, so Ta's lines may be off by 0.8 eV, which can be most of a shift, and others are less sure.", "r²SCAN": -0.44, "RPBE": -0.48, "PBEsol": -0.49}], "agreement": {"margin": 0.1, "all methods": {"on_each_member's_sign": {"agree": 2, "disagree": 0, "too_close_to_tell": 1}, "on_each_pair's_order": {"agree": 2, "disagree": 0, "too_close_to_tell": 1}}, "RPBE against r²SCAN": {"on_each_member's_sign": {"agree": 2, "disagree": 0, "too_close_to_tell": 1}, "on_each_pair's_order": {"agree": 2, "disagree": 0, "too_close_to_tell": 1}, "mean_difference": -0.0267, "mean_absolute_difference_as_percent_of_the_mean_size": 12.2, "mean_absolute_difference_in_changes_between_members_as_percent_of_their_mean_size": 18.2}, "PBEsol against r²SCAN": {"on_each_member's_sign": {"agree": 2, "disagree": 0, "too_close_to_tell": 1}, "on_each_pair's_order": {"agree": 2, "disagree": 0, "too_close_to_tell": 1}, "mean_difference": -0.03, "mean_absolute_difference_as_percent_of_the_mean_size": 15.3, "mean_absolute_difference_in_changes_between_members_as_percent_of_their_mean_size": 22.7}}}]}